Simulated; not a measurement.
{"material": "amorphous SiO₂/largely crystalline HfO₂ with an oxide layer of 75% V and 25% Nb", "family": "dipole layers between amorphous silica and largely crystalline hafnia", "design": {"dopant": "V", "codopant": "Nb", "share": 25}, "added_cations_1e14_per_cm2": {"Nb": 1.81, "V": 5.44}, "method": "Learned potentials made this structure. NEP89 quenched the two films, and PET-MAD relaxed them, and then, with every mass set to 25 u, melted the middle of the stack at 5000 K, held it at 3200 K for 4.5 ps, cooled it to 1400 K in 9 ps and then to 100 K, and relaxed it. r²SCAN at 500 eV (PAW, Γ point, dipole correction) then relaxed it for up to 12 steps, towards 0.12 eV/Å. Atoms tagged 0 stayed where the potentials put them, and those tagged 2 moved as one body. The undoped stacks' and crystalline oxides' values were calculated beforehand in the DFT code, with the same PAW files. A threshold shift is the vacuum step of a blank, which is the same stack with a layer of HfO₂, less this stack's.", "check_against_measurements": "This method missed its check: for six elements, differences between mean shifts were 0.32 V off, where 0.25 was allowed and predicting no change gives 0.44. That supports a large change's direction, and not its size. The other quantities are unchecked. No measured shift was compared for Nb. No measured shift was compared for V.", "limits": "There is no silicon channel, gate metal or fixed charge, and the layer was put at the interface by hand. The potentials have no explicit long-range electrostatics. PET-MAD's energies favour large dipoles more than r²SCAN's do, so it probably exaggerates differences between layers. The slab's free faces can set its gap. The melt's height is fixed by an assumed volume for each oxide, which the added thickness mostly repeats.", "note": "This is one small glass. Its step scatters from glass to glass by 0.6 to 1.2 V, depending on the layer, so only the mean of many is a prediction. A state's shares are as the DFT code divides it among the atoms, and another division would give other shares.", "zero_of_the_shifts": "The blank only adds HfO₂ to HfO₂, which should shift nothing, yet its vacuum step lies 0.26 ± 0.05 V from that of the stack with no layer, for an unknown cause. So the zero of these shifts is unsure by about that much, and those from the blank were mostly more negative than the measured ones.", "threshold_shift_of_all_cells_V": {"mean": -0.271, "standard_error": 0.072, "cells": 125, "mean_from_the_stack_with_no_layer": -0.012}, "r2SCAN": {"vacuum_step_hafnia_less_silica_eV": -0.507, "slab_gap_eV": 1.271, "highest_filled_state_shares": {"O": 0.96, "Si": 0.0, "Hf": 0.04, "V": 0.0, "Nb": 0.0}, "lowest_empty_state_shares": {"O": 0.28, "Si": 0.01, "Hf": 0.0, "V": 0.7, "Nb": 0.0}, "threshold_shift_V": -0.519, "largest_force_left_eV_per_angstrom": 0.149, "dopants": {"Nb": {"effective_coordination_number": 4.69, "oxygen_bond_angstrom": 1.918, "share_of_its_oxygens_on_Si": 0.09, "share_of_its_oxygens_on_Hf": 0.73}, "V": {"effective_coordination_number": 3.82, "oxygen_bond_angstrom": 1.707, "share_of_its_oxygens_on_Si": 0.35, "share_of_its_oxygens_on_Hf": 0.39}}, "Si_O_Si_bridges": 42, "oxygens_on_one_Si": 12, "O_O_bonds": 0}, "structure_from_the_learned_potentials": {"cell_angstrom": [10.5, 10.5, 30.0], "elements": "O Si O Si O O O O O O Si O Si O O O O Si O Si O O O Si O O Si O O O O Si Si Si O O Si O Si O O O O O O O Si Si Si O Si O Si Si O Si O O O O Si O Si Si O O O O O O Si O O Hf O O O O O O O Hf O O Hf O O Hf Hf Hf Hf O O O O O Hf O O O O O Hf O Hf Hf Hf O Hf O Hf Hf O O O Hf O Hf Hf O O O O Hf O O O O O O Hf O O Hf O O Hf O O Hf Hf O O O V O O V O O Nb O O V O O O O O O O O O O O O O V V Nb V O", "tags": "1000110001011011010110111001100111110001110011100010011110000100000001001121121222111222111222112121122121211221121121122122122221122211211222111111111111111111111111111111", "positions_angstrom": [[1.348, 3.268, 10.097], [8.499, 0.38, 6.399], [6.005, 5.307, 7.991], [9.253, 5.872, 6.934], [3.717, 7.488, 12.333], [7.004, 3.483, 9.78], [2.183, 1.842, 8.18], [8.112, 10.235, 7.842], [0.698, 2.908, 6.259], [6.191, 8.938, 9.104], [9.8, 2.844, 7.106], [9.994, 6.274, 10.695], [0.992, 1.906, 9.29], [5.594, 0.103, 7.372], [3.145, 3.586, 12.024], [6.232, 6.825, 13.4], [1.512, 9.627, 7.848], [6.218, 7.916, 10.313], [10.091, 1.973, 8.443], [9.182, 7.322, 9.763], [4.523, 4.067, 9.922], [7.318, 10.379, 5.387], [6.828, 0.863, 9.788], [4.653, 3.565, 11.48], [5.95, 8.738, 11.698], [7.854, 5.862, 6.102], [1.434, 7.113, 6.085], [9.406, 10.292, 11.909], [2.821, 8.195, 9.807], [1.994, 0.681, 5.819], [9.397, 4.352, 7.472], [0.122, 9.809, 10.919], [0.626, 1.335, 14.882], [1.881, 4.278, 11.236], [0.522, 1.223, 16.523], [4.996, 6.826, 10.224], [5.011, 2.874, 6.184], [5.503, 6.865, 5.884], [4.252, 7.87, 5.892], [7.669, 7.232, 10.376], [0.307, 6.834, 13.236], [0.82, 0.614, 10.236], [9.069, 6.907, 8.197], [4.816, 9.271, 5.176], [9.892, 8.781, 9.87], [2.481, 5.731, 10.733], [6.888, 2.154, 10.726], [2.5, 8.381, 8.24], [2.096, 2.129, 6.575], [8.59, 2.023, 6.376], [3.45, 7.03, 10.762], [5.71, 4.23, 5.603], [5.738, 3.947, 8.867], [10.142, 5.802, 12.25], [8.567, 5.368, 12.731], [5.168, 8.031, 12.912], [0.606, 4.492, 12.203], [1.685, 7.072, 7.704], [0.053, 6.23, 5.966], [9.991, 10.393, 6.093], [1.025, 9.971, 6.318], [5.427, 2.153, 11.485], [6.66, 10.376, 8.554], [6.28, 5.552, 6.39], [3.852, 8.416, 7.358], [5.303, 1.534, 5.302], [3.381, 3.003, 6.15], [5.571, 2.79, 7.728], [1.128, 8.597, 5.49], [8.111, 2.233, 11.769], [5.718, 0.02, 5.749], [2.946, 6.941, 5.399], [1.469, 2.737, 14.568], [6.142, 4.735, 19.98], [6.2, 9.298, 23.004], [0.346, 7.075, 16.911], [0.93, 5.556, 21.175], [6.197, 4.052, 23.006], [7.28, 0.343, 13.492], [7.95, 3.726, 24.817], [7.949, 8.977, 24.818], [4.447, 5.166, 23.299], [1.382, 0.124, 14.204], [0.065, 0.791, 19.619], [6.292, 0.852, 20.594], [9.698, 9.3, 23.001], [0.956, 1.283, 24.764], [7.948, 10.415, 23.291], [1.113, 8.648, 13.773], [3.67, 9.968, 19.546], [0.475, 5.075, 17.564], [9.701, 1.325, 22.81], [4.45, 1.283, 24.764], [2.696, 4.053, 23.006], [2.99, 1.564, 19.224], [2.379, 4.944, 16.37], [4.45, 10.414, 23.292], [4.438, 0.252, 21.206], [0.947, 3.724, 24.824], [2.083, 10.024, 18.243], [7.825, 5.216, 20.998], [6.199, 6.576, 22.815], [2.698, 7.83, 24.396], [9.701, 5.566, 18.93], [2.698, 2.577, 24.391], [4.59, 2.374, 18.141], [9.699, 2.579, 24.392], [5.969, 2.736, 19.94], [9.11, 8.375, 16.362], [0.944, 8.977, 24.818], [0.948, 5.164, 23.299], [9.576, 6.399, 20.668], [7.166, 4.546, 17.893], [2.701, 1.33, 22.804], [7.992, 10.497, 21.183], [2.718, 6.324, 20.741], [4.444, 3.724, 24.82], [3.815, 5.96, 17.447], [1.305, 8.168, 18.341], [9.702, 4.049, 23.005], [7.942, 1.287, 24.762], [2.786, 8.218, 20.161], [0.955, 6.536, 24.768], [0.947, 10.416, 23.291], [0.055, 8.146, 20.023], [2.703, 6.58, 22.812], [2.697, 9.304, 23.009], [9.698, 6.575, 22.814], [7.95, 6.535, 24.77], [5.098, 9.618, 16.648], [9.203, 9.828, 19.643], [6.197, 1.326, 22.806], [4.45, 8.973, 24.818], [6.2, 7.827, 24.396], [2.105, 6.043, 18.752], [9.919, 8.822, 14.716], [9.699, 7.832, 24.394], [5.239, 0.51, 18.762], [5.598, 8.975, 19.993], [6.197, 2.578, 24.389], [7.95, 5.165, 23.297], [4.449, 6.533, 24.774], [4.53, 4.347, 18.418], [3.351, 7.912, 17.559], [4.204, 8.371, 15.781], [8.016, 6.621, 16.284], [7.416, 8.603, 18.017], [6.683, 7.895, 19.364], [5.722, 6.515, 18.923], [2.636, 8.306, 15.117], [1.227, 1.438, 18.29], [0.983, 3.274, 18.343], [4.122, 3.718, 14.654], [6.932, 5.275, 13.3], [3.155, 2.254, 16.715], [9.637, 1.575, 14.247], [9.472, 4.364, 16.359], [6.985, 4.561, 14.854], [5.755, 4.512, 12.292], [7.727, 0.536, 18.765], [8.056, 7.875, 20.416], [10.061, 9.332, 17.828], [1.188, 9.068, 11.84], [6.061, 1.899, 16.784], [4.971, 8.905, 14.217], [4.834, 6.767, 15.884], [7.942, 10.06, 16.016], [7.877, 4.955, 16.443], [8.612, 0.962, 12.935], [6.673, 0.183, 17.147], [2.799, 3.414, 15.472], [4.435, 5.285, 21.041]]}, "structure_after_r2SCAN": {"cell_angstrom": [10.5, 10.5, 30.0], "elements": "O Si O Si O O O O O O Si O Si O O O O Si O Si O O O Si O O Si O O O O Si Si Si O O Si O Si O O O O O O O Si Si Si O Si O Si Si O Si O O O O Si O Si Si O O O O O O Si O O Hf O O O O O O O Hf O O Hf O O Hf Hf Hf Hf O O O O O Hf O O O O O Hf O Hf Hf Hf O Hf O Hf Hf O O O Hf O Hf Hf O O O O Hf O O O O O O Hf O O Hf O O Hf O O Hf Hf O O O V O O V O O Nb O O V O O O O O O O O O O O O O V V Nb V O", "tags": "1000110001011011010110111001100111110001110011100010011110000100000001001121121222111222111222112121122121211221121121122122122221122211211222111111111111111111111111111111", "positions_angstrom": [[1.254, 3.257, 10.126], [8.499, 0.38, 6.399], [6.005, 5.307, 7.991], [9.253, 5.872, 6.934], [3.648, 7.353, 12.309], [6.981, 3.494, 9.804], [2.183, 1.842, 8.18], [8.112, 10.235, 7.842], [0.698, 2.908, 6.259], [6.15, 8.972, 9.141], [9.8, 2.844, 7.106], [9.908, 6.296, 10.732], [0.982, 1.891, 9.295], [5.594, 0.103, 7.372], [3.066, 3.599, 11.988], [6.124, 6.814, 13.465], [1.512, 9.627, 7.848], [6.144, 7.921, 10.326], [10.091, 1.973, 8.443], [9.127, 7.336, 9.771], [4.487, 4.066, 9.881], [7.318, 10.379, 5.387], [6.829, 0.878, 9.779], [4.568, 3.568, 11.439], [5.831, 8.686, 11.736], [7.854, 5.862, 6.102], [1.434, 7.113, 6.085], [9.366, 10.356, 11.951], [2.776, 8.21, 9.818], [1.994, 0.681, 5.819], [9.397, 4.352, 7.472], [0.07, 9.83, 10.96], [0.251, 1.516, 15.006], [1.797, 4.308, 11.226], [0.1, 1.375, 16.636], [4.936, 6.826, 10.163], [5.011, 2.874, 6.184], [5.503, 6.865, 5.884], [4.252, 7.87, 5.892], [7.606, 7.255, 10.36], [0.035, 6.934, 13.322], [0.806, 0.592, 10.234], [9.069, 6.907, 8.197], [4.816, 9.271, 5.176], [9.841, 8.795, 9.913], [2.412, 5.716, 10.635], [6.821, 2.157, 10.73], [2.5, 8.381, 8.24], [2.096, 2.129, 6.575], [8.59, 2.023, 6.376], [3.396, 6.998, 10.725], [5.71, 4.23, 5.603], [5.738, 3.947, 8.867], [10.02, 5.848, 12.296], [8.454, 5.339, 12.758], [5.028, 7.971, 12.94], [0.573, 4.603, 12.239], [1.685, 7.072, 7.704], [0.053, 6.23, 5.966], [9.991, 10.393, 6.093], [1.025, 9.971, 6.318], [5.344, 2.156, 11.446], [6.66, 10.376, 8.554], [6.28, 5.552, 6.39], [3.852, 8.416, 7.358], [5.303, 1.534, 5.302], [3.381, 3.003, 6.15], [5.571, 2.79, 7.728], [1.128, 8.597, 5.49], [7.999, 2.23, 11.82], [5.718, 0.02, 5.749], [2.946, 6.941, 5.399], [1.023, 2.949, 14.7], [5.462, 4.848, 20.186], [5.539, 9.459, 23.111], [-0.066, 7.326, 16.922], [0.282, 5.721, 21.273], [5.537, 4.212, 23.112], [7.093, 0.252, 13.4], [7.29, 3.886, 24.923], [7.289, 9.138, 24.924], [3.787, 5.327, 23.406], [0.994, 0.284, 14.329], [-0.52, 1.088, 19.703], [5.632, 0.903, 20.675], [9.038, 9.46, 23.107], [0.296, 1.444, 24.87], [7.288, 10.575, 23.397], [0.724, 8.806, 13.896], [3.105, 9.996, 19.491], [0.062, 5.316, 17.598], [9.041, 1.486, 22.916], [3.79, 1.444, 24.87], [2.035, 4.214, 23.113], [2.479, 1.68, 19.217], [1.977, 5.208, 16.494], [3.79, 10.574, 23.398], [3.795, 0.302, 21.232], [0.286, 3.884, 24.93], [1.371, 10.14, 18.405], [7.211, 5.432, 21.06], [5.538, 6.737, 22.921], [2.038, 7.99, 24.502], [9.332, 5.948, 18.973], [2.038, 2.737, 24.498], [4.121, 2.538, 18.212], [9.039, 2.74, 24.498], [5.399, 2.835, 20.043], [8.614, 8.53, 16.393], [0.284, 9.137, 24.924], [0.288, 5.325, 23.405], [8.949, 6.595, 20.76], [6.706, 4.752, 17.899], [2.041, 1.49, 22.91], [7.339, 10.606, 21.316], [2.071, 6.477, 20.886], [3.784, 3.884, 24.926], [3.404, 6.276, 17.669], [0.64, 8.316, 18.578], [9.041, 4.209, 23.111], [7.281, 1.447, 24.868], [2.191, 8.36, 20.314], [0.294, 6.697, 24.874], [0.287, 10.576, 23.397], [-0.475, 8.413, 20.346], [2.043, 6.74, 22.918], [2.037, 9.465, 23.116], [9.038, 6.736, 22.92], [7.29, 6.696, 24.876], [4.496, 10.062, 16.414], [8.698, 10.054, 19.904], [5.536, 1.487, 22.912], [3.79, 9.134, 24.924], [5.539, 7.988, 24.502], [1.612, 6.288, 18.841], [9.476, 8.978, 14.763], [9.039, 7.992, 24.5], [4.679, 0.604, 18.753], [5.073, 9.11, 20.057], [5.536, 2.739, 24.496], [7.29, 5.326, 23.403], [3.788, 6.694, 24.88], [4.026, 4.506, 18.534], [3.066, 8.282, 17.827], [3.841, 8.586, 15.801], [7.621, 6.744, 16.243], [6.384, 8.658, 17.721], [6.062, 8.057, 19.244], [5.098, 6.612, 19.073], [2.267, 8.467, 15.201], [0.71, 1.674, 18.423], [0.522, 3.514, 18.423], [3.652, 4.04, 14.662], [6.807, 5.26, 13.312], [2.775, 2.526, 16.721], [9.252, 1.672, 14.353], [9.074, 4.487, 16.485], [6.746, 4.534, 14.842], [5.638, 4.528, 12.273], [7.151, 0.474, 18.879], [7.557, 8.076, 20.104], [9.326, 9.328, 18.081], [1.087, 9.11, 11.959], [5.672, 2.119, 16.941], [4.706, 8.84, 14.224], [4.408, 6.956, 16.076], [7.524, 10.282, 16.125], [7.476, 5.075, 16.482], [8.439, 0.941, 12.972], [6.171, 0.346, 17.192], [2.372, 3.714, 15.538], [3.771, 5.398, 21.175]]}, "run_times": ["melt and quench of 2 cells with the learned potential PET-MAD, 64 runs (172 atoms): 3,737 to 7,446 s each on 4 vCPUs (AMD EPYC, Intel Xeon).", "r²SCAN relaxation, 128 runs (172 atoms): 113 to 1,363 s each on 16 vCPUs (AMD EPYC, Intel Xeon).", "HSE06 single point, 4 runs (172 atoms): 660 to 1,230 s each on 16 vCPUs (AMD EPYC, Intel Xeon)."]}